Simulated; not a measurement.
{"material": "amorphous SiO₂/largely crystalline HfO₂ with an oxide layer of 75% In and 25% Ti", "family": "dipole layers between amorphous silica and largely crystalline hafnia", "design": {"dopant": "In", "codopant": "Ti", "share": 25}, "added_cations_1e14_per_cm2": {"In": 5.44, "Ti": 1.81}, "method": "Learned potentials made this structure. NEP89 quenched the two films, and PET-MAD relaxed them, and then, with every mass set to 25 u, melted the middle of the stack at 5000 K, held it at 3200 K for 4.5 ps, cooled it to 1400 K in 9 ps and then to 100 K, and relaxed it. r²SCAN at 500 eV (PAW, Γ point, dipole correction) then relaxed it for up to 12 steps, towards 0.12 eV/Å. Atoms tagged 0 stayed where the potentials put them, and those tagged 2 moved as one body. The undoped stacks' and crystalline oxides' values were calculated beforehand in the DFT code, with the same PAW files. A threshold shift is the vacuum step of a blank, which is the same stack with a layer of HfO₂, less this stack's.", "check_against_measurements": "This method missed its check: for six elements, differences between mean shifts were 0.32 V off, where 0.25 was allowed and predicting no change gives 0.44. That supports a large change's direction, and not its size. The other quantities are unchecked. No measured shift was compared for In. Measured with Ti alone, in other stacks: about +0.25 V for 1 nm of its oxide (Maeng et al., Applied Physics Letters 96, 082905, 2010).", "limits": "There is no silicon channel, gate metal or fixed charge, and the layer was put at the interface by hand. The potentials have no explicit long-range electrostatics. PET-MAD's energies favour large dipoles more than r²SCAN's do, so it probably exaggerates differences between layers. The slab's free faces can set its gap. The melt's height is fixed by an assumed volume for each oxide, which the added thickness mostly repeats.", "note": "This is one small glass. Its step scatters from glass to glass by 0.6 to 1.2 V, depending on the layer, so only the mean of many is a prediction. A state's shares are as the DFT code divides it among the atoms, and another division would give other shares.", "zero_of_the_shifts": "The blank only adds HfO₂ to HfO₂, which should shift nothing, yet its vacuum step lies 0.26 ± 0.05 V from that of the stack with no layer, for an unknown cause. So the zero of these shifts is unsure by about that much, and those from the blank were mostly more negative than the measured ones. This layer's mean shift is negative from the blank and positive from the stack with no layer, so the calculation doesn't show which way it moves a threshold.", "threshold_shift_of_all_cells_V": {"mean": -0.043, "standard_error": 0.065, "cells": 127, "mean_from_the_stack_with_no_layer": 0.22}, "r2SCAN": {"vacuum_step_hafnia_less_silica_eV": -1.144, "slab_gap_eV": 3.111, "highest_filled_state_shares": {"O": 0.96, "Si": 0.01, "Hf": 0.01, "In": 0.02, "Ti": 0.0}, "lowest_empty_state_shares": {"O": 0.2, "Si": 0.0, "Hf": 0.04, "In": 0.0, "Ti": 0.76}, "threshold_shift_V": -0.711, "largest_force_left_eV_per_angstrom": 0.088, "dopants": {"In": {"effective_coordination_number": 4.34, "oxygen_bond_angstrom": 2.091, "share_of_its_oxygens_on_Si": 0.57, "share_of_its_oxygens_on_Hf": 0.48}, "Ti": {"effective_coordination_number": 4.83, "oxygen_bond_angstrom": 1.909, "share_of_its_oxygens_on_Si": 0.45, "share_of_its_oxygens_on_Hf": 0.55}}, "Si_O_Si_bridges": 37, "oxygens_on_one_Si": 21, "O_O_bonds": 0}, "structure_from_the_learned_potentials": {"cell_angstrom": [10.5, 10.5, 29.0], "elements": "O O O O O O O O O O Si O O Si O Si O Si Si Si O O Si O Si Si O O O O O O O O O Si Si Si Si O O O O Si Si Si Si O O O O O O Si O Si Si Si O Si Si O O O Si O O O O O O O Hf O O Hf O O O Hf Hf O Hf O Hf Hf Hf Hf O Hf O O Hf O O O Hf Hf Hf O O O O O O O O O O O O Hf Hf O Hf Hf O O O Hf O O Hf O O O O O Hf O O O O O O Hf O O Hf O O O O Hf In O In O O O In O Ti O O In O In O O In O O Ti O", "tags": "000000101001100110010111001110000001011111110011010100101011101010111111111211222211112211212122112222211112221211221211111121212122122122112222111111111111111111111", "positions_angstrom": [[5.554, 1.892, 6.208], [6.562, 4.452, 5.7], [10.26, 9.547, 7.645], [0.335, 1.472, 8.764], [4.855, 10.169, 7.572], [3.696, 0.195, 5.232], [9.754, 2.596, 11.249], [0.95, 10.071, 5.318], [0.611, 5.46, 13.704], [6.982, 8.707, 7.673], [5.445, 3.518, 6.502], [4.836, 7.034, 20.124], [3.912, 3.572, 11.137], [2.313, 3.588, 6.136], [0.058, 5.784, 7.911], [3.5, 7.232, 9.506], [0.122, 9.641, 17.931], [0.138, 5.9, 6.296], [1.889, 1.726, 8.368], [6.192, 6.927, 16.407], [4.656, 7.613, 8.478], [2.456, 6.112, 9.076], [3.342, 3.718, 16.175], [8.23, 4.042, 9.593], [2.177, 0.62, 5.692], [10.296, 10.442, 8.974], [3.416, 7.075, 14.474], [4.309, 1.044, 11.847], [9.687, 0.307, 12.241], [8.821, 9.131, 5.615], [3.919, 3.954, 6.044], [5.776, 3.847, 8.092], [0.394, 7.495, 5.947], [2.238, 0.575, 7.3], [6.264, 9.827, 5.432], [9.442, 4.058, 10.673], [7.304, 8.705, 6.06], [3.216, 2.093, 11.199], [0.805, 5.87, 9.326], [8.613, 5.374, 14.605], [8.828, 0.158, 9.692], [7.712, 1.498, 14.41], [3.38, 8.087, 10.778], [5.293, 4.378, 11.575], [7.601, 5.665, 6.142], [6.919, 4.729, 8.896], [8.503, 10.185, 11.245], [7.783, 7.17, 16.659], [7.612, 5.646, 7.764], [5.961, 5.153, 10.228], [9.173, 5.46, 5.696], [9.004, 8.62, 11.258], [2.057, 3.175, 7.683], [10.387, 9.056, 6.103], [0.697, 9.631, 10.056], [5.102, 0.3, 6.088], [4.411, 5.806, 14.216], [5.566, 8.991, 8.438], [0.399, 4.502, 10.053], [0.131, 8.446, 11.066], [9.089, 2.193, 14.93], [7.103, 7.134, 5.605], [4.812, 5.531, 12.661], [1.957, 2.213, 5.269], [9.632, 4.899, 13.476], [1.336, 4.87, 5.786], [5.96, 9.41, 9.877], [6.296, 3.346, 12.272], [1.858, 1.991, 12.107], [0.308, 7.083, 10.206], [2.85, 1.636, 9.67], [9.096, 5.021, 11.94], [4.071, 9.182, 14.873], [8.446, 4.489, 19.882], [5.237, 8.302, 16.329], [1.365, 7.283, 22.236], [5.25, 0.395, 14.836], [8.236, 7.01, 19.84], [8.365, 5.918, 23.712], [10.115, 4.618, 23.341], [4.868, 2.034, 22.239], [4.868, 5.915, 23.708], [10.058, 5.75, 19.596], [8.35, 1.763, 20.034], [1.405, 3.026, 18.229], [8.614, 8.601, 18.055], [6.613, 9.867, 23.338], [6.618, 4.622, 23.339], [3.562, 4.562, 14.82], [6.666, 0.259, 19.679], [6.614, 8.394, 21.946], [1.377, 4.549, 19.585], [1.364, 2.032, 22.24], [1.327, 7.052, 20.132], [1.364, 8.723, 23.761], [8.363, 0.665, 23.715], [4.692, 8.314, 18.501], [10.249, 0.47, 19.645], [10.113, 9.869, 23.339], [3.116, 3.144, 21.954], [10.115, 3.144, 21.953], [8.362, 8.724, 23.758], [4.869, 3.474, 23.765], [4.992, 1.731, 20.071], [4.651, 2.792, 16.372], [8.537, 9.916, 16.489], [4.826, 9.76, 19.938], [4.862, 0.665, 23.711], [10.115, 8.394, 21.949], [3.115, 8.396, 21.949], [9.938, 4.593, 17.803], [8.365, 7.282, 22.234], [3.133, 5.642, 19.575], [6.607, 9.179, 18.313], [4.864, 7.283, 22.234], [3.116, 4.618, 23.341], [2.125, 9.479, 14.987], [1.366, 5.914, 23.709], [3.1, 1.892, 18.334], [6.614, 5.566, 19.62], [8.579, 9.782, 19.705], [8.653, 2.761, 16.338], [3.126, 0.426, 19.684], [4.814, 4.472, 19.848], [8.366, 3.475, 23.765], [1.378, 1.762, 20.132], [10.112, 5.866, 21.753], [4.903, 8.744, 13.24], [8.365, 2.032, 22.24], [6.698, 4.09, 18.153], [1.364, 3.472, 23.768], [3.108, 0.616, 21.754], [6.627, 1.486, 18.0], [3.115, 5.867, 21.754], [10.111, 0.616, 21.755], [4.97, 2.976, 18.378], [4.865, 8.723, 23.762], [6.612, 0.617, 21.754], [8.447, 3.06, 18.349], [3.015, 9.527, 18.128], [1.362, 0.664, 23.713], [6.617, 5.867, 21.751], [6.618, 3.145, 21.951], [3.114, 9.87, 23.339], [6.108, 1.481, 13.065], [0.069, 7.746, 15.531], [9.606, 6.042, 16.234], [1.402, 9.674, 20.038], [5.75, 6.031, 15.148], [10.342, 1.147, 14.732], [1.401, 7.35, 13.996], [3.366, 4.437, 17.738], [1.456, 8.366, 18.696], [9.703, 3.214, 13.761], [1.827, 3.148, 16.257], [6.847, 0.558, 16.119], [7.072, 0.043, 11.884], [0.164, 9.844, 15.728], [10.254, 7.212, 18.156], [5.727, 6.482, 17.909], [4.842, 9.533, 11.468], [2.918, 7.124, 18.22], [0.96, 8.466, 12.404], [0.107, 1.772, 12.599], [10.241, 1.895, 18.203]]}, "structure_after_r2SCAN": {"cell_angstrom": [10.5, 10.5, 29.0], "elements": "O O O O O O O O O O Si O O Si O Si O Si Si Si O O Si O Si Si O O O O O O O O O Si Si Si Si O O O O Si Si Si Si O O O O O O Si O Si Si Si O Si Si O O O Si O O O O O O O Hf O O Hf O O O Hf Hf O Hf O Hf Hf Hf Hf O Hf O O Hf O O O Hf Hf Hf O O O O O O O O O O O O Hf Hf O Hf Hf O O O Hf O O Hf O O O O O Hf O O O O O O Hf O O Hf O O O O Hf In O In O O O In O Ti O O In O In O O In O O Ti O", "tags": "000000101001100110010111001110000001011111110011010100101011101010111111111211222211112211212122112222211112221211221211111121212122122122112222111111111111111111111", "positions_angstrom": [[5.554, 1.892, 6.208], [6.562, 4.452, 5.7], [10.26, 9.547, 7.645], [0.335, 1.472, 8.764], [4.855, 10.169, 7.572], [3.696, 0.195, 5.232], [9.727, 2.609, 11.251], [0.95, 10.071, 5.318], [0.772, 5.589, 13.552], [6.982, 8.707, 7.673], [5.445, 3.518, 6.502], [5.097, 7.243, 20.074], [3.949, 3.649, 11.145], [2.313, 3.588, 6.136], [0.058, 5.784, 7.911], [3.52, 7.2, 9.511], [0.361, 9.832, 17.871], [0.138, 5.9, 6.296], [1.889, 1.726, 8.368], [6.408, 7.089, 16.36], [4.656, 7.613, 8.478], [2.47, 6.094, 9.071], [3.584, 3.848, 16.148], [8.226, 4.041, 9.595], [2.177, 0.62, 5.692], [10.296, 10.442, 8.974], [3.585, 7.196, 14.497], [4.364, 1.119, 11.815], [9.794, 0.314, 12.243], [8.821, 9.131, 5.615], [3.919, 3.954, 6.044], [5.776, 3.847, 8.092], [0.394, 7.495, 5.947], [2.238, 0.575, 7.3], [6.264, 9.827, 5.432], [9.45, 4.072, 10.661], [7.304, 8.705, 6.06], [3.267, 2.163, 11.17], [0.821, 5.857, 9.32], [8.799, 5.541, 14.544], [8.848, 0.146, 9.712], [7.848, 1.685, 14.373], [3.411, 8.043, 10.794], [5.345, 4.442, 11.567], [7.601, 5.665, 6.142], [6.919, 4.729, 8.896], [8.58, 10.199, 11.28], [8.001, 7.33, 16.617], [7.612, 5.646, 7.764], [5.979, 5.199, 10.204], [9.173, 5.46, 5.696], [9.078, 8.633, 11.288], [2.057, 3.175, 7.683], [10.387, 9.056, 6.103], [0.738, 9.625, 10.013], [5.102, 0.3, 6.088], [4.591, 5.943, 14.196], [5.566, 8.991, 8.438], [0.413, 4.48, 10.03], [0.196, 8.455, 11.045], [9.238, 2.361, 14.882], [7.103, 7.134, 5.605], [4.935, 5.637, 12.635], [1.957, 2.213, 5.269], [9.783, 5.028, 13.4], [1.336, 4.87, 5.786], [5.955, 9.45, 9.87], [6.353, 3.402, 12.236], [1.909, 2.071, 12.074], [0.342, 7.076, 10.205], [2.876, 1.672, 9.657], [9.158, 5.091, 11.894], [4.226, 9.332, 14.871], [8.718, 4.693, 19.843], [5.463, 8.468, 16.29], [1.63, 7.501, 22.185], [5.414, 0.523, 14.833], [8.482, 7.22, 19.771], [8.629, 6.135, 23.661], [10.38, 4.836, 23.29], [5.132, 2.252, 22.188], [5.132, 6.132, 23.657], [10.322, 5.948, 19.547], [8.608, 1.965, 19.988], [1.657, 3.218, 18.208], [8.852, 8.772, 18.018], [6.878, 10.085, 23.287], [6.882, 4.839, 23.288], [3.773, 4.684, 14.792], [6.923, 0.455, 19.638], [6.878, 8.612, 21.895], [1.634, 4.764, 19.54], [1.629, 2.25, 22.189], [1.592, 7.268, 20.08], [1.628, 8.941, 23.71], [8.628, 0.883, 23.664], [4.951, 8.519, 18.459], [10.495, 0.666, 19.596], [10.378, 10.086, 23.288], [3.381, 3.362, 21.904], [10.38, 3.362, 21.902], [8.627, 8.942, 23.707], [5.133, 3.692, 23.714], [5.263, 1.936, 20.029], [4.914, 2.951, 16.346], [8.738, 10.074, 16.436], [5.084, 9.963, 19.895], [5.126, 0.883, 23.66], [10.38, 8.612, 21.898], [3.38, 8.613, 21.898], [10.189, 4.779, 17.753], [8.629, 7.5, 22.183], [3.398, 5.848, 19.527], [6.854, 9.374, 18.268], [5.129, 7.501, 22.183], [3.381, 4.836, 23.29], [2.281, 9.633, 14.928], [1.63, 6.131, 23.658], [3.366, 2.097, 18.32], [6.872, 5.765, 19.579], [8.831, 9.983, 19.645], [8.862, 2.944, 16.298], [3.386, 0.621, 19.641], [5.066, 4.678, 19.805], [8.63, 3.693, 23.714], [1.627, 1.971, 20.078], [10.377, 6.083, 21.702], [4.987, 8.885, 13.22], [8.63, 2.25, 22.19], [6.96, 4.287, 18.126], [1.629, 3.69, 23.717], [3.372, 0.834, 21.703], [6.876, 1.672, 17.959], [3.38, 6.085, 21.704], [10.375, 0.834, 21.704], [5.238, 3.177, 18.345], [5.129, 8.94, 23.711], [6.877, 0.834, 21.704], [8.702, 3.258, 18.306], [3.276, 9.731, 18.08], [1.627, 0.882, 23.662], [6.881, 6.084, 21.7], [6.882, 3.363, 21.9], [3.378, 10.088, 23.288], [6.209, 1.537, 13.028], [0.241, 7.882, 15.448], [9.803, 6.192, 16.173], [1.654, 9.884, 19.984], [5.942, 6.192, 15.107], [10.466, 1.285, 14.661], [1.589, 7.455, 13.941], [3.61, 4.616, 17.685], [1.71, 8.569, 18.644], [9.868, 3.357, 13.714], [2.081, 3.257, 16.237], [7.037, 0.718, 16.087], [7.152, 0.066, 11.906], [0.326, 9.979, 15.651], [10.511, 7.401, 18.113], [5.955, 6.657, 17.87], [4.795, 9.594, 11.423], [3.171, 7.322, 18.167], [1.074, 8.523, 12.349], [0.17, 1.822, 12.57], [10.492, 2.088, 18.16]]}, "run_times": ["melt and quench of 2 cells with the learned potential PET-MAD, 64 runs (165 atoms): 2,012 to 5,506 s each on 4 vCPUs (AMD EPYC, Intel Xeon).", "r²SCAN relaxation, 127 runs (165 atoms): 102 to 1,129 s each on 16 vCPUs (AMD EPYC, Intel Xeon).", "HSE06 single point, 4 runs (165 atoms): 474 to 1,427 s each on 16 vCPUs (AMD EPYC, Intel Xeon)."]}